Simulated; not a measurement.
{"formula": "Fe3Ga", "space_group": "Fm-3m", "property": "surface energy and work function", "of": {"face": "(1 1 1)", "termination": "half a plane of Fe, with Fe at 0.84 Å and Ga at 1.67 Å beneath it as cut"}, "method": {"name": "r²SCAN on a slab", "program": "dft", "known_error": "In our r²SCAN tests on four faces of Fe and Ni, work functions were 0.25 to 1.0 eV too low, and Fe's mean surface energy matched measurement; other magnets' are untested."}, "notes": ["The slab was started in the crystal's magnetic order, and no other was tried at the face.", "The surface stress is rough: in our test on one face of a metal, it went from 0.8 to 1.9 N/m with the mesh and the thickness.", "The moments are sizes, for each element's outermost atoms, however deep those lie. Each is within a sphere whose radius is about 0.4 of its atom's shortest bond, so a change in that bond at the face changes the value by that alone.", "The cut leaves half of one plane on each side, and a face that ends in a whole plane can have very different values.", "The cut breaks 48.1 Fe–Fe (2.51 to 2.90 Å) and 34.4 Fe–Ga (2.51 to 2.90 Å) bonds per nm², for the two new faces together.", "The slab is bare and stoichiometric. A learned potential (PET-OMat) chose its cut and starting positions, from which r²SCAN relaxed it. A reconstruction may have been missed, and no other thickness was tried.", "The remaining notes are on the crystal's structure and ground state.", "A real form can lie above another if it is made at high pressure or temperature. DFT can also misrank two forms, as r²SCAN puts rutile above anatase, and hcp Co above bcc.", "r²SCAN puts the magnetic metals Cr, Fe and Co too low in energy beside many of their compounds, so one that has been made can seem unstable, most of all where that element is among its competing phases.", "r²SCAN can give a metal moments that are too large, or that the real one lacks, and can choose the wrong order."], "structure": {"cell": {"a": 5.794}, "sites": [["Fe", "4a", 0, 0, 0], ["Fe", "8c", 0.25, 0.25, 0.25], ["Ga", "4b", 0.5, 0.5, 0.5]], "relaxed_in": "r²SCAN", "starting_structure": "a calculated one from the Materials Project", "slab": {"atoms": 32, "thickness_A": 13.4, "surface_cell": {"a": 4.1, "b": 7.1, "gamma": 90.0}}}, "values": {"surface_energy_J_per_m2": 2.16, "work_function_eV": 3.89, "tensile_surface_stress_averaged_over_directions_N_per_m": -0.3, "outer_atoms_move_out_from_slab_middle_A": {"Fe": -0.23}, "moment_within_spheres_of_topmost_atoms_μB": {"Fe": 2.88}, "their_moment_within_spheres_in_the_crystal_μB": {"Fe": 2.66}}, "ground_state": {"method": "r²SCAN", "program": "dft", "energy_above_hull_meV_per_atom": 65, "magnetic_order": "ferromagnetic"}, "notes_on_the_results": {"notes": ["Another cut of this face gives 2.19 J/m², as the mean of its two sides.", "Another cut of this face gives 2.13 J/m², as the mean of its two sides.", "The remaining notes are on the crystal's structure and ground state.", "The crystal lies 65 meV per atom above another structure of this formula, a measured one (COD 1525358) in space group Pm-3m."]}, "run_times": {"this_property": ["The learned potential PET-OMat, first guess at the structure, which DFT may not use (4 atoms): 7 s on 4 vCPUs (AMD EPYC).", "The learned potential PET-OMat, screening and relaxations of candidate slabs, 3 runs (at most 96 atoms): from 16 s (1 face) to 1.8 min (7 faces) on 16 vCPUs, summing to 2.5 min.", "r²SCAN relaxation in a fixed cell, 6 runs (spin-polarised, cell with vacuum): from 66 s (16 atoms, 81 k-points, 4 steps) to 26 min (32 atoms, 54 k-points, 8 steps) on 16 vCPUs, summing to 55 min.", "r²SCAN single point, 8 runs (spin-polarised): from 64 s (16 atoms, 196 k-points, cell with vacuum) to 12 min (32 atoms, 112 k-points, cell with vacuum) on 16 vCPUs, summing to 38 min.", "r²SCAN single point, 3 runs (4 atoms, spin-polarised): from 74 s (3,920 k-points) to 7.8 min (4,480 k-points) on 4 vCPUs (AMD EPYC), summing to 11 min.", "Together these used 26 vCPU-hours.", "These runs were for 6 cuts of its faces together."]}}